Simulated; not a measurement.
{"formula": "Ta4Mo3", "space_group": "C2/m", "property": "Bader charges", "method": {"name": "r²SCAN, with Bader's analysis of the density", "program": "our DFT code", "known_error": "In our tests on over 100 crystals, our DFT code's and VASP's mean charges of an element differed by 0.01 e in the median, and by about 0.3 e at most, in perchlorates, where our DFT code's match a calculation with all the electrons."}, "notes": ["Sites are numbered by element in the order of the structure's list, and are given only where an element's atoms differ by 0.05 e or more.", "A Bader charge is not an oxidation state: in a salt it's usually smaller, and in an alloy it also counts how the atoms share the space.", "Our own script averages the atoms' charges, and gives any maximum of the density on a bond between two like atoms of a non-metal or metalloid to those atoms.", "Electrons between the atoms, as in an electride, count as an atom's unless the density has a maximum there.", "The values leave out spin–orbit coupling."], "structure": {"cell": {"a": 10.329, "b": 3.22, "c": 7.158, "beta": 97.66}, "sites": [["Ta", "4i", 0.2946, 0, 0.8563], ["Ta", "4i", 0.4317, 0, 0.288], ["Mo", "2a", 0, 0, 0], ["Mo", "4i", 0.1474, 0, 0.4338]], "relaxed_in": "r²SCAN", "starting_structure": "a calculated one from the Alexandria database"}, "values": {"mean_charges_e": {"Ta": 0.39, "Mo": -0.52}, "charges_of_unlike_sites_e": {"Ta1": 0.32, "Ta2": 0.46, "Mo1": -0.63, "Mo2": -0.46}, "mean_basin_volumes_Å3": {"Ta": 16.3, "Mo": 17.6}}, "ground_state": {"method": "r²SCAN", "program": "our DFT code", "energy_above_hull_meV_per_atom": 2, "magnetic_order": "none"}, "run_times": {"this_property": ["Our DFT code, r²SCAN single point with Bader charges (7 atoms, 800 k-points): 16 s on 16 vCPUs (AMD EPYC)."]}}